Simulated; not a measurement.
{"subject": "Segregation of H as an interstitial to the coincidence interface of C54 TiSi2(001) with bcc Ta(110)", "series": ["Guests as interstitials at the coincidence interface of C54 TiSi2(001) with bcc Ta(110), in which the guest changes", "H as an interstitial at the interfaces of TiSi2 (C54), in which the other material or the faces that meet changes"], "method": "Plane-wave PAW r²SCAN, at a cutoff of 510 eV, with no spin–orbit coupling, zero-point energy or entropy. The periodic cell has 168 sites and one guest for every 1.18 nm² of the interface, 8.2 Å from its images. Its size is fixed, and its second interface, whose atoms are held, is 13.0 Å away across the TiSi2. The learned potential PET-MAD proposed forms at the interface from 66 starts. r²SCAN relaxed 10 of those forms, mostly the likeliest to be lowest. The perfect crystal, in a cell of 96 sites, was searched likewise. Throughout, the perfect crystal included, the guest is an added atom. It may prefer another sort of site, which isn't compared here. A guest beside a vacancy wasn't tried, and a large one may lie lower there. Nor was it tried on the sites of the Ta or inside that, where it may lie lower. Relaxations ran to 0.015 eV/Å, looser than the program's default, on 3 k-points with a Gaussian smearing of 0.25 eV. Each energy is a single point on 22 k-points, at a smearing of 0.15 eV, with a search for lower electronic states, extrapolated to no smearing. In those the program solves a few k-points and interpolates to the rest, which isn't its default, and the search's trials take a coarser mesh. The other cells' meshes are about as dense. The other methods are such single points on r²SCAN's lowest structures, scaled to their own volume of TiSi2: PBEsol (480 eV, lengths × 0.996) and RPBE (480 eV, lengths × 1.0114). Neighbours are an element's atoms up to 1.25 times as far as its nearest. A segregation energy is a form's energy less that of the guest's lowest form in the perfect crystal, so a negative one means that the interface binds it. Whether the guest would dissolve or precipitate isn't tested.", "known_errors": "In our tests on 6 cases at interfaces, twice the area moved the lowest segregation energy by 0.04 eV on average (8% of the mean size, and at most 0.11 eV), and the change in the work of separation by 0.07 eV on average (8% of the mean size, and at most 0.18 eV). Harder searches on other potentials found a form over 0.05 eV lower, in the bulk or at the interface, in none of 20 random cases, and on the faces in 4 of 20. None of those tests had a compound wire or SiO2. An added guest in a conducting compound has many forms. ", "lab_check": "Too few measurements could be compared to pass or fail our segregation energies at interfaces. Against the only one, a loosely measured enthalpy at Al's interface with Al₂O₃, r²SCAN bound the guest too weakly, by 57% of the measured size.", "clean_interface": {"method": "r²SCAN", "surface_cells_of_wire_and_partner": [6, 15], "angle_between_their_shortest_lattice_vectors_deg": 10.7, "wire_strain_percent": 0, "partner_principal_strains_percent": [1.6, 0.2], "wire_thickness_A": 13.0, "partner_thickness_A": 9.3, "wire_atoms_in_a_full_layer": 18, "wire_atoms_added_at_the_interface": 0, "wires_outer_layers": [{"atoms": 18, "spacing_from_the_partners_first_layer_A": 2.25}], "pairs_across_the_interface": {"Si-Ta": {"shortest_A": 2.52, "within_3.37_A": {"pairs_per_nm2": 28.8, "mean_A": 2.77}}, "Ti-Ta": {"shortest_A": 2.63, "within_3.96_A": {"pairs_per_nm2": 22.9, "mean_A": 3.26}}}, "work_of_separation_J_m2": 3.99, "work_of_adhesion_against_a_perfect_face_J_m2": 3.99, "work_of_parting_one_layer_within_the_wire_J_m2": 2.99, "found_by": "learned potentials' searches over translations and the number of the wire's formula units, with the lowest forms relaxed in r²SCAN. The orientation and termination were chosen, and the interface was kept sharp."}, "doubts": ["Some of these results are doubtful; see the notes after them."], "in_the_perfect_crystal": [{"form": "interstitial", "r²SCAN": {"nearest_site_of_the_clean_cell_A": 1.62, "guest_to_neighbours_A": {"Si": [1.79, 1.82], "Ti": [1.82, 1.85]}, "guest_Voronoi_volume_A3": 8.0, "largest_move_of_the_host_A": 0.18, "guest_Bader_charge_e": -0.68}}], "at_the_interface": [{"form": "interstitial, 1.6 Å from the plane, towards the Ta", "such_places_per_nm2": 0.85, "r²SCAN": {"nearest_site_of_the_clean_cell_A": 1.8, "guest_to_neighbours_A": {"Ta": [1.92, 1.94, 1.94, 1.95]}, "guest_Voronoi_volume_A3": 10.5, "largest_move_of_the_host_A": 0.15, "guest_Bader_charge_e": -0.71, "segregation_energy_eV": -0.99}}, {"form": "interstitial, 1.6 Å from the plane, towards the Ta", "such_places_per_nm2": 0.85, "r²SCAN": {"nearest_site_of_the_clean_cell_A": 1.84, "guest_to_neighbours_A": {"Ta": [1.93, 1.93, 1.94, 1.95]}, "guest_Voronoi_volume_A3": 10.6, "largest_move_of_the_host_A": 0.1, "guest_Bader_charge_e": -0.73, "segregation_energy_eV": -0.98}}, {"form": "interstitial, 0.5 Å from the plane, towards the Ta", "such_places_per_nm2": 0.85, "r²SCAN": {"nearest_site_of_the_clean_cell_A": 1.8, "guest_to_neighbours_A": {"Ti": [1.86], "Ta": [1.86, 1.9, 1.98]}, "guest_Voronoi_volume_A3": 9.9, "largest_move_of_the_host_A": 0.08, "guest_Bader_charge_e": -0.71, "segregation_energy_eV": -0.94}}, {"form": "interstitial, 0.4 Å from the plane, towards the Ta", "such_places_per_nm2": 0.85, "r²SCAN": {"nearest_site_of_the_clean_cell_A": 1.8, "guest_to_neighbours_A": {"Ta": [1.88, 1.92, 2.1], "Ti": [1.91], "Si": [2.54, 2.65, 2.8]}, "guest_Voronoi_volume_A3": 9.8, "largest_move_of_the_host_A": 0.1, "guest_Bader_charge_e": -0.66, "segregation_energy_eV": -0.94}}, {"form": "interstitial, 1.7 Å from the plane, towards the Ta", "such_places_per_nm2": 0.85, "r²SCAN": {"nearest_site_of_the_clean_cell_A": 1.8, "guest_to_neighbours_A": {"Ta": [1.92, 1.92, 1.93, 1.93]}, "guest_Voronoi_volume_A3": 10.2, "largest_move_of_the_host_A": 0.21, "guest_Bader_charge_e": -0.71, "segregation_energy_eV": -0.92}}, {"form": "interstitial, 0.6 Å from the plane, towards the Ta", "such_places_per_nm2": 0.85, "r²SCAN": {"nearest_site_of_the_clean_cell_A": 1.82, "guest_to_neighbours_A": {"Ta": [1.9, 1.91, 2.05], "Ti": [1.95], "Si": [2.51, 2.86]}, "guest_Voronoi_volume_A3": 10.1, "largest_move_of_the_host_A": 0.1, "guest_Bader_charge_e": -0.66, "segregation_energy_eV": -0.88}}], "lowest_form": {"segregation_energy_eV": {"r²SCAN": -0.99, "PBEsol": -0.86, "RPBE": -0.89}, "agreement": "The methods agree on the sign. In r²SCAN, PBEsol and RPBE the interface binds the guest. They span 0.13 eV, or 13% of the largest."}, "cohesion": {"method": "The cell is parted between its two materials by 13 Å of vacuum, with a dipole correction, and relaxed. The change in the work of separation is the guest's energy on the faces less that in its lowest form at the interface (Rice and Wang's measure), so a positive one strengthens it and a negative one embrittles it. This is ideal brittle parting, with no plasticity, and it matters only as far as the guest gathers there. r²SCAN relaxed 6 of the potential's forms on the faces. The two materials stay joined at the cell's second interface.", "lab_check": "This sort missed its lab check, of the sign of a guest's effect on adhesion. With the guest in the lowest form that counted on either face, r²SCAN (in some cases r²SCAN+rVV10) had the right sign in 12 of 13 cases where it lowers a measured adhesion, and in 6 of 11 where it raises one (3 of 11 before we found values on oxides' faces unsound, and stopped counting them). With the guest kept on the wire's face those were 9 of 13 and 9 of 11. Most of the measurements are loose, and a bare face can be far more reactive than a real one.", "with_the_guest_on_the_face_of_the_wire": {"form": "added, 0.8 Å beyond the outermost plane of the face of TiSi2", "r²SCAN": {"guest_to_neighbours_A": {"Ti": [1.85, 1.87], "Si": [2.5, 2.68]}, "largest_move_of_the_host_A": 0.25, "guest_Bader_charge_e": -0.55, "change_in_work_function_eV": -0.01, "segregation_energy_eV": -0.8}, "change_in_work_of_separation_eV_per_guest": {"r²SCAN": 0.19, "PBEsol": 0.11, "RPBE": 0.08}, "at_this_coverage": {"r²SCAN": {"J_m2": 0.03, "percent_of_the_clean_work": 0.6}}, "agreement": "The methods agree on the sign. In r²SCAN, PBEsol and RPBE it raises the work of this parting, which isn't the easiest. They span 0.11 eV, or 58% of the largest."}, "with_the_guest_on_the_face_of_the_other_material": {"form": "added, 1.0 Å beyond the outermost plane of the face of Ta", "r²SCAN": {"guest_to_neighbours_A": {"Ta": [2.0, 2.06, 2.06]}, "largest_move_of_the_host_A": 0.08, "guest_Bader_charge_e": -0.63, "change_in_work_function_eV": -0.03, "segregation_energy_eV": -1.66}, "change_in_work_of_separation_eV_per_guest": {"r²SCAN": -0.67, "PBEsol": -0.6, "RPBE": -0.65}, "at_this_coverage": {"r²SCAN": {"J_m2": -0.09, "percent_of_the_clean_work": -2.3}}, "agreement": "The methods agree on the sign. In r²SCAN, PBEsol and RPBE it lowers the work of separation of the interface. They span 0.07 eV, or 10% of the largest."}, "notes_on_the_results": {"doubts": ["The clean TiSi2 parts more easily within itself, so this isn't where the joint would break, and its own atoms may also gain by staying on the other face."]}}, "structure": {"about": "The lowest form at the interface, relaxed in r²SCAN, in Å, from the guest outwards. The interface is normal to z.", "cell": [[7.115, 4.132, 0.0], [-7.2, 12.397, 0.0], [-0.696, -0.147, 22.299]], "atoms": "H 0.00 0.00 0.00; Ta -0.46 0.33 1.84; Ta 0.30 1.84 -0.53; Ta 1.75 -0.66 -0.53; Ta -1.28 -1.28 -0.72; Si 0.80 0.52 -2.75; Ta 0.97 -2.18 1.81; Ta -2.65 1.39 -0.34; Ta 2.40 0.82 1.85; Si -1.32 -0.84 -3.21; Ti -1.49 1.81 -2.83; Ta 0.24 -3.70 -0.51; Ta -1.86 -2.72 1.78; Ti 0.99 -2.13 -2.93; Ta -3.28 -0.21 1.83; Ta -1.83 2.88 1.82; Ta 3.06 2.47 -0.34; Ta 0.98 3.37 1.81; Si -3.46 0.03 -2.34; Si 0.94 3.32 -2.58; Si 3.36 -0.95 -2.67; Ta -1.15 -1.21 4.09; Ta -1.16 4.23 -0.62; Ta 1.68 -0.66 4.11; Si -1.35 -3.35 -2.68; Ta 3.15 -3.15 -0.69; Ta 3.82 -1.65 1.80; Ta 0.28 1.85 4.14; Ta 4.55 -0.11 -0.54; Ti 3.27 1.72 -2.87; Ta -2.53 1.36 4.06; Si -0.25 1.31 -4.99; Ta 1.66 4.92 -0.54; Si -0.18 -1.48 -5.14; Ti 2.17 -0.06 -4.94; Ta 0.26 -3.67 4.09; Ta -0.43 -5.17 1.85; Ta 2.43 -4.63 1.81; Ta -4.72 2.31 1.78; Ta -4.01 3.86 -0.64; Si 1.24 -4.75 -2.72; Ta 3.09 2.34 4.07; Si -2.64 4.05 -2.98; Ti -2.76 -0.04 -5.00; Si 3.34 -3.41 -3.19; Si 2.01 2.67 -4.91; Ti -4.73 2.29 -2.96; Ta 3.13 -3.12 4.16; Ta -1.13 4.35 4.12; Ta -0.44 5.83 1.80; Ta 4.52 -0.14 4.13; Si -0.16 5.68 -2.48; Si 2.18 -2.75 -5.11; Si -2.74 2.60 -4.97; Si -2.54 -2.80 -4.97; Ti -0.33 4.05 -4.79; Ta 1.70 -6.13 -0.52; Ti -0.16 -4.16 -4.94; Ta -0.48 0.24 6.49; Ta -3.34 5.29 1.84; Ta 5.99 -2.69 -0.33; Ta 1.68 4.91 4.09; Ti 5.88 -1.90 -2.83; Ta 0.86 -2.14 6.42; Si 4.56 -1.43 -4.93; Ta -3.29 -0.21 6.04; Ta 2.36 0.95 6.43; Ta -4.00 3.84 4.13; Ta 5.27 -4.09 1.87; Ti -0.23 -0.04 -7.17; Ta -2.55 6.70 -0.38; Ta -1.81 2.75 6.43; Ta -1.91 -2.74 6.45; Si -5.04 1.35 -5.19; Ta 0.33 7.33 -0.54; Si 5.48 -4.39 -2.41; Ta 1.02 3.46 6.50; Si 2.18 1.35 -7.09; Ti 3.46 -6.07 -2.85; Si -0.28 2.68 -7.08; Ta 1.75 -6.11 4.12; Si 2.13 -1.40 -7.15; Ta 5.96 -2.58 4.13; Si -0.17 -2.84 -7.18; Si -2.58 1.33 -7.17; Si -2.64 -1.46 -7.14; Si 2.23 -5.54 -5.00; Ta 3.75 -1.64 6.63; Si -2.55 5.53 -4.99; Ta 1.04 -7.65 1.83; Si -5.96 4.73 -2.60; Ti 4.75 -4.20 -4.98; Ti -4.93 4.14 -5.02; Si -0.15 6.74 -4.76; Ta -0.47 -5.25 6.37; Ta 2.37 -4.53 6.50; Ta -4.66 2.30 6.45; Ta -2.62 6.81 4.18; Ta 0.27 7.36 4.11; Ti 4.55 -0.06 -7.10; Si -0.01 -6.88 -4.89; Ti 2.14 4.04 -7.16; Ti 2.20 -4.18 -7.15; Ti -2.61 4.07 -7.08; Ta -0.32 5.84 6.43; Si -0.88 -1.49 8.53; Si -0.17 5.44 -7.01; Si -0.97 1.33 8.73; Si 4.62 -2.78 -7.07; Ti 1.51 -0.31 8.80; Si -0.20 -5.59 -7.09; Ta -3.23 5.33 6.63; Si -5.00 2.71 -7.19; Si 1.52 2.38 8.74; Ti -3.28 -0.21 8.66; Si 1.80 -2.95 8.66; Si 1.01 -0.73 -9.30; Ta 5.36 -4.16 6.50; Si -1.46 0.60 -9.31; Ti 0.96 2.01 -9.25; Ti -1.39 -2.11 -9.28; Si -3.31 2.63 8.66; Ti -0.97 4.02 8.80; Si -3.26 -3.05 8.67; Ti -0.82 -4.19 8.77; Si 3.32 0.65 -9.21; Si -1.38 3.39 -9.21; Ta 1.09 -7.57 6.38; Si 0.98 -3.50 -9.31; Ti 3.40 -2.13 -9.20; Si 3.90 -1.55 9.12; Si -3.74 -0.72 -9.30; Si 1.43 5.20 8.54; Si 4.56 -5.57 -7.10; Si 2.26 -6.91 -7.13; Ti -3.80 1.99 -9.31; Si 0.90 4.74 -9.27; Si -1.33 -4.84 -9.21; Si 1.59 -5.97 8.53; Ti 3.87 -4.34 8.89; Ti 6.98 -4.21 -7.03; Si 0.22 0.50 10.87; Si 3.45 -4.85 -9.20; Si -0.97 -6.85 8.53; Si -1.25 6.67 8.68; Si -2.04 -0.87 10.80; Si -3.82 4.71 -9.23; Ti 0.31 -2.25 10.82; Si -3.35 5.27 9.12; Ti -1.41 6.13 -9.18; Ti -5.76 3.77 8.78; Ti 1.03 -6.25 -9.26; Ti -2.13 1.88 10.90; Si 0.32 3.23 10.89; Ti 2.67 1.84 10.90; Si 5.75 -3.53 -9.15; Si 2.66 -0.87 11.02; Si -6.15 3.41 -9.28; Si -2.09 -3.66 10.89; Si -4.53 0.45 10.80; Si 2.65 -3.67 10.97; Si 0.38 -4.99 10.86; Si -2.11 4.59 11.02; Si -4.48 3.25 10.88; Ti 0.24 5.97 10.84; Ti 5.14 -2.29 11.04; Ti 2.61 -6.39 11.03; Si 5.09 -5.01 10.99; Si 0.26 -7.82 10.87"}, "notes_on_the_results": {"doubts": ["In its lowest form at the interface the guest has slipped into or just under the first layer of the Ta, and deeper places there may be lower still."]}, "run_times": ["relaxations with the learned potential PET-MAD, which propose the guest's sites, 3 runs (96 to 168 atoms): 148 to 447 s each on 16 vCPUs (AMD EPYC, Intel Xeon).", "r²SCAN relaxation, 17 runs (96 to 169 atoms): 71 to 1,015 s each on 8 vCPUs (AMD EPYC, Intel Xeon).", "r²SCAN single point, with a search for lower electronic states, in the DFT code, 2 runs (96 to 97 atoms): 318 to 368 s each on 8 vCPUs (AMD EPYC).", "PBEsol stresses of the perfect crystal, for its lattice, in the DFT code (6 atoms): 76 s on 16 vCPUs (AMD EPYC).", "PBEsol single point, with a search for lower electronic states, in the DFT code, 2 runs (96 to 97 atoms): 182 to 226 s each on 8 vCPUs (AMD EPYC).", "RPBE stresses of the perfect crystal, for its lattice, in the DFT code (6 atoms): 59 s on 16 vCPUs (AMD EPYC).", "RPBE single point, with a search for lower electronic states, in the DFT code, 2 runs (96 to 97 atoms): 148 to 230 s each on 8 vCPUs (AMD EPYC).", "r²SCAN single point, with a search for lower electronic states, in the DFT code, 2 runs (168 to 169 atoms): 811 to 1,410 s each on 16 vCPUs (AMD EPYC, Intel Xeon).", "r²SCAN single point, with a search for lower electronic states, in the DFT code, 8 runs (168 to 169 atoms): 55 to 103 s each on one H200.", "PBEsol single point, with a search for lower electronic states, in the DFT code, 5 runs (168 to 169 atoms): 24 to 36 s each on one H200.", "RPBE single point, with a search for lower electronic states, in the DFT code, 5 runs (168 to 169 atoms): 26 to 41 s each on one H200.", "r²SCAN relaxation, 10 runs (168 to 169 atoms): 18 to 28 s each on one H200."]}